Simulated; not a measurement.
{"formula": "Ag3OsBr2Cl6", "space_group": "C2/m", "property": "magnetic ground state among collinear orders", "method": {"name": "r²SCAN+rVV10", "program": "dft", "known_error": "On insulators without a U in our tests, it told rightly whether a magnet has a net moment or is an antiferromagnet in 124 of 135, missed measured ordered moments by 0.4 μB on average, and gave an order to 9 of 22 that really have none. Its competing phases and elements may have used any of our builds. Put on one zero, their energies agreed within 0.13 meV per atom in nine of ten, but about one magnetic run in fifty ended in another state."}, "notes": ["The moments are spins alone, and a site's is that within a sphere whose radius is about 0.4 of its atom's shortest bond. That holds only a third to three quarters of a 4d or 5d ion's spin.", "A label such as Cl1 counts that element's sites, in the structure's order.", "The values with spin–orbit coupling rest on a further run, with no atom moved and the spins started along c. All the others leave it out.", "Without a U, the gap in r²SCAN+rVV10 of a compound with moments on an open d shell can be several times too narrow.", "The magnetic orders were compared without spin–orbit coupling, which is strong on Os, and can change which is lowest."], "caution": "Some of these results are doubtful; see the notes after them.", "values": {"magnetic_order": "antiferromagnetic", "kind_of_order_is_decided_in_this_method": true, "net_moment_μB_per_formula_unit": 0.0, "site_moments_μB": {"Os": [1.28, -1.28], "Cl1": [0.07, -0.07], "Cl2": [0.08, -0.08]}, "with_spin_orbit": {"sizes_of_spin_moments_μB": {"Os": 1.19}}, "without_it_on_the_same_k_points": {"sizes_of_spin_moments_μB": {"Os": 1.28}}, "list_of_orders": [{"order": "the ground state's order (spins opposed in all of the Os–Os pairs at 5.71 Å, none at 7.20 Å and all at 7.89 Å)", "energy_meV_per_magnetic_atom": -44}, {"order": "spins opposed in all of the Os–Os pairs at 5.71 Å, all at 7.20 Å and half at 7.89 Å", "energy_meV_per_magnetic_atom": -35}, {"order": "spins opposed in none of the Os–Os pairs at 5.71 Å, none at 7.20 Å and all at 7.89 Å", "energy_meV_per_magnetic_atom": -33}, {"order": "spins opposed in all of the Os–Os pairs at 5.71 Å, none at 7.20 Å and none at 7.89 Å", "energy_meV_per_magnetic_atom": -17.3}, {"order": "parallel spins", "energy_meV_per_magnetic_atom": 0}]}, "structure": {"cell": {"a": 14.041, "b": 7.203, "c": 5.707, "beta": 93.93}, "sites": [["Ag", "2a", 0, 0, 0], ["Ag", "4f", 0.25, 0.25, 0.5], ["Os", "2d", 0, 0.5, 0.5], ["Br", "4i", 0.1817, 0, 0.1974], ["Cl", "4i", 0.3739, 0, 0.7418], ["Cl", "8j", 0.0773, 0.2708, 0.7259]], "relaxed_in": "r²SCAN+rVV10", "starting_structure": "a calculated one from the Alexandria database"}, "ground_state": {"method": "r²SCAN+rVV10", "program": "dft", "energy_above_hull_meV_per_atom": 6}, "notes_on_the_results": {"notes": ["By their coarse meshes of k-points, the list's energies can be several meV off.", "Spins are opposed in all of the Os–Os pairs at 5.71 Å and in none at 7.20 Å.", "This is the lowest state found from 18 collinear starts. The list's distances and energies, per Os, are from rougher runs with fewer k-points, on the structure relaxed from parallel spins. With the full k-points, and relaxed only where that promised a gain, this state lies 42 meV per Os below parallel spins. Relaxing this order promised next to no gain, so its structure is the one to which the parallel start relaxed. The list leaves out the state without moments, which lies at +360."]}}